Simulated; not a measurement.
{"series": "(CH3)2NNH2* → N(CH3)2* + NH2*, on the clean faces of conductors", "what_changes": "the face", "about": "These values are gathered from the members' own records, and the series may have further members that aren't given here. A pair of members is compared in the methods that have both. The methods disagree on it if two put it in opposite orders, each by more than any stated margin, and it's otherwise too close to tell if one is within that margin. Signs are counted likewise. A percentage is null where the mean size is within the margin. Agreement between methods doesn't show that they're right.", "quantities": [{"quantity": "the reaction's energy, in eV", "methods_and_checks": ["Plane-wave PAW DFT. rev-vdW-DF2 made the structures and vibrations, from starts that learned potentials proposed, and r²SCAN+rVV10, optB88-vdW and RPBE are single points on those structures. optB88-vdW is close kin to rev-vdW-DF2, so their agreement shows little, and RPBE has no dispersion, so it binds large fragments too weakly. A star marks what is adsorbed. Each fragment is alone in its cell on a clean face, where a film that grows is crowded and rough. Energies are electronic, with no zero-point energy unless they say so. Against 9 binding energies of H, O and small molecules on Ru, Rh and Ir, derived from measurements, the mean absolute error was 0.33 eV (29% of the mean size) in rev-vdW-DF2, 0.49 (43%) in r²SCAN+rVV10, 0.33 (29%) in optB88-vdW and 0.29 (25%) in RPBE. In rev-vdW-DF2, all of them were too strong. RPBE's error is mostly that of NH₃ and two alkanes, which it binds too weakly or not at all. In rev-vdW-DF2, 7 differences between them of over 0.2 eV (0.61 on average) were 25% off, and 100% had the right sign. So rev-vdW-DF2 missed our pass mark (0.2 eV and 25%, with differences under 50% off and 85% right in sign). Trends between faces are barely tested. No measured case had a halogen, a precursor or a large ligand, or was on Mo or a compound."], "members": [{"member": "Cu(111)", "rev-vdW-DF2": -0.48, "r²SCAN+rVV10": -0.72, "optB88-vdW": -0.5, "RPBE": -0.37}, {"member": "HfN(100)", "rev-vdW-DF2": -2.49, "r²SCAN+rVV10": -2.87, "optB88-vdW": -2.67, "RPBE": -2.81}, {"member": "Ir(111)", "rev-vdW-DF2": -0.88, "r²SCAN+rVV10": -0.96, "optB88-vdW": -0.86, "RPBE": -0.81}, {"member": "Mo(110)", "rev-vdW-DF2": -2.32, "r²SCAN+rVV10": -2.42, "optB88-vdW": -2.35, "RPBE": -2.22}, {"member": "Pt(111)", "rev-vdW-DF2": -0.33, "r²SCAN+rVV10": -0.56, "optB88-vdW": -0.28, "RPBE": 0.02}, {"member": "Rh(111)", "rev-vdW-DF2": -1.04, "r²SCAN+rVV10": -1.17, "optB88-vdW": -1.04, "RPBE": -0.96}, {"member": "Ru(0001)", "rev-vdW-DF2": -1.45, "r²SCAN+rVV10": -1.55, "optB88-vdW": -1.44, "RPBE": -1.33}, {"member": "TiN(100)", "rev-vdW-DF2": -1.31, "r²SCAN+rVV10": -1.6, "optB88-vdW": -1.46, "RPBE": -1.65}, {"member": "W(110)", "rev-vdW-DF2": -2.38, "r²SCAN+rVV10": -2.5, "optB88-vdW": -2.4, "RPBE": -2.28}, {"member": "β-Mo₂N(001)", "rev-vdW-DF2": -1.8, "r²SCAN+rVV10": -1.93, "optB88-vdW": -1.86, "RPBE": -1.76}, {"member": "ε-TaN(10-11)", "rev-vdW-DF2": -3.23, "r²SCAN+rVV10": -3.41, "optB88-vdW": -3.35, "RPBE": -3.34}], "agreement": {"margin": 0.05, "all methods but RPBE": {"on_each_member's_sign": {"agree": 11, "disagree": 0}, "on_each_pair's_order": {"agree": 53, "disagree": 0, "too_close_to_tell": 2}}, "all methods": {"on_each_member's_sign": {"agree": 10, "disagree": 0, "too_close_to_tell": 1}, "on_each_pair's_order": {"agree": 53, "disagree": 1, "too_close_to_tell": 1}}, "r²SCAN+rVV10 against rev-vdW-DF2": {"on_each_member's_sign": {"agree": 11, "disagree": 0}, "on_each_pair's_order": {"agree": 54, "disagree": 0, "too_close_to_tell": 1}, "mean_difference": -0.18, "mean_absolute_difference_as_percent_of_the_mean_size": 11.2, "mean_absolute_difference_in_changes_between_members_as_percent_of_their_mean_size": 9.8}, "optB88-vdW against rev-vdW-DF2": {"on_each_member's_sign": {"agree": 11, "disagree": 0}, "on_each_pair's_order": {"agree": 53, "disagree": 0, "too_close_to_tell": 2}, "mean_difference": -0.0455, "mean_absolute_difference_as_percent_of_the_mean_size": 3.7, "mean_absolute_difference_in_changes_between_members_as_percent_of_their_mean_size": 7.8}, "RPBE against rev-vdW-DF2": {"on_each_member's_sign": {"agree": 10, "disagree": 0, "too_close_to_tell": 1}, "on_each_pair's_order": {"agree": 54, "disagree": 1}, "mean_difference": 0.0182, "mean_absolute_difference_as_percent_of_the_mean_size": 9.8, "mean_absolute_difference_in_changes_between_members_as_percent_of_their_mean_size": 20.0}}}, {"quantity": "the barrier, as the rise from the reactants to the highest of them, the top and the products, in eV", "methods_and_checks": ["Plane-wave PAW DFT. rev-vdW-DF2 made the structures and vibrations, from starts that learned potentials proposed, and r²SCAN+rVV10, optB88-vdW and RPBE are single points on those structures. optB88-vdW is close kin to rev-vdW-DF2, so their agreement shows little, and RPBE has no dispersion, so it binds large fragments too weakly. A star marks what is adsorbed. Each fragment is alone in its cell on a clean face, where a film that grows is crowded and rough. Energies are electronic, with no zero-point energy unless they say so. Against 15 barriers of small molecules on Ru, Rh, Ir and NiAl, derived from measurements (three are those of functionals that match molecular beams, one of them RPBE), the mean absolute error was 0.41 eV (46% of the mean size) in rev-vdW-DF2, 0.50 (55%) in r²SCAN+rVV10, 0.35 (39%) in optB88-vdW and 0.16 (18%) in RPBE. On average rev-vdW-DF2 put the 7 from the gas 0.56 eV (77%) too low, the 5 splittings on the surface 0.29 eV (31%) too low and the 3 recombinations 0.28 eV (22%) too high. In rev-vdW-DF2, 29 differences between them of over 0.2 eV (0.87 on average) were 58% off, and 86% had the right sign. So rev-vdW-DF2 missed our pass mark (0.2 eV and 25%, with differences under 50% off and 85% right in sign). RPBE met it. Trends between faces are barely tested. No measured case had a halogen, a precursor or a large ligand, or was on Mo or a silicide."], "members": [{"member": "Cu(111)", "rev-vdW-DF2": 0.88, "r²SCAN+rVV10": 0.86, "optB88-vdW": 0.81, "RPBE": 0.84}, {"member": "HfN(100)", "rev-vdW-DF2": 0.25, "r²SCAN+rVV10": 0.29, "optB88-vdW": 0.2, "RPBE": 0.24}, {"member": "Ir(111)", "rev-vdW-DF2": 0.2, "r²SCAN+rVV10": 0.29, "optB88-vdW": 0.17, "RPBE": 0.2}, {"member": "Mo(110)", "rev-vdW-DF2": 0.34, "r²SCAN+rVV10": 0.45, "optB88-vdW": 0.29, "RPBE": 0.32}, {"member": "Pt(111)", "note": "In DFT a rough band between a minimum of the reactants and one of the products showed no saddle above both, so the top is the highest minimum on it.", "rev-vdW-DF2": 0.59, "r²SCAN+rVV10": 0.58, "optB88-vdW": 0.57, "RPBE": 0.77}, {"member": "Rh(111)", "rev-vdW-DF2": 0.38, "r²SCAN+rVV10": 0.48, "optB88-vdW": 0.33, "RPBE": 0.33}, {"member": "Ru(0001)", "rev-vdW-DF2": 0.34, "r²SCAN+rVV10": 0.44, "optB88-vdW": 0.3, "RPBE": 0.34}, {"member": "TiN(100)", "rev-vdW-DF2": 0.41, "r²SCAN+rVV10": 0.46, "optB88-vdW": 0.35, "RPBE": 0.43}, {"member": "W(110)", "rev-vdW-DF2": 0.29, "r²SCAN+rVV10": 0.4, "optB88-vdW": 0.25, "RPBE": 0.3}, {"member": "β-Mo₂N(001)", "rev-vdW-DF2": 0.19, "r²SCAN+rVV10": 0.26, "optB88-vdW": 0.17, "RPBE": 0.2}, {"member": "ε-TaN(10-11)", "rev-vdW-DF2": 0.32, "r²SCAN+rVV10": 0.39, "optB88-vdW": 0.28, "RPBE": 0.32}], "agreement": {"margin": 0.05, "all methods but RPBE": {"on_each_member's_sign": {"agree": 11, "disagree": 0}, "on_each_pair's_order": {"agree": 39, "disagree": 0, "too_close_to_tell": 16}}, "all methods": {"on_each_member's_sign": {"agree": 11, "disagree": 0}, "on_each_pair's_order": {"agree": 38, "disagree": 0, "too_close_to_tell": 17}}, "r²SCAN+rVV10 against rev-vdW-DF2": {"on_each_member's_sign": {"agree": 11, "disagree": 0}, "on_each_pair's_order": {"agree": 40, "disagree": 0, "too_close_to_tell": 15}, "mean_difference": 0.0645, "mean_absolute_difference_as_percent_of_the_mean_size": 18.4, "mean_absolute_difference_in_changes_between_members_as_percent_of_their_mean_size": 25.1}, "optB88-vdW against rev-vdW-DF2": {"on_each_member's_sign": {"agree": 11, "disagree": 0}, "on_each_pair's_order": {"agree": 40, "disagree": 0, "too_close_to_tell": 15}, "mean_difference": -0.0427, "mean_absolute_difference_as_percent_of_the_mean_size": 11.2, "mean_absolute_difference_in_changes_between_members_as_percent_of_their_mean_size": 8.8}, "RPBE against rev-vdW-DF2": {"on_each_member's_sign": {"agree": 11, "disagree": 0}, "on_each_pair's_order": {"agree": 40, "disagree": 0, "too_close_to_tell": 15}, "mean_difference": 0.00909, "mean_absolute_difference_as_percent_of_the_mean_size": 8.1, "mean_absolute_difference_in_changes_between_members_as_percent_of_their_mean_size": 26.7}}}]}